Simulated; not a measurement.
{"formula": "KPbInCl6", "space_group": "P-31c", "property": "electric field gradients and quadrupole couplings", "method": {"name": "r²SCAN+rVV10", "program": "dft", "known_error": "In our tests on 74 crystals, 83 quadrupole couplings of various elements lay typically 10% from the measured ones, and within 25% four times in five, though small ones can be far off."}, "notes": ["The gradients are for atoms at rest. Vzz is the tensor's principal value of largest size. A coupling is the size of eQVzz/h, for the isotope's tabulated quadrupole moment Q (Stone, IAEA, INDC(NDS)-0833, 2021).", "Spin–orbit coupling is left out, which can move the gradients at and beside Pb and In. In our tests it moved some heavy elements' by next to nothing, and Bi's in Bi₂Se₃ by over half.", "We haven't compared a gradient at Pb with measurement, so the known error doesn't cover it.", "The remaining notes are on the crystal's structure and ground state.", "Without spin–orbit coupling, the gap in r²SCAN+rVV10 of a halide of Tl or Pb is typically about 10% too narrow."], "values": {"sites": {"K": {"Vzz_1e21_V_per_m2": 0.23, "asymmetry": 0.0, "isotope": "39K", "quadrupole_coupling_size_MHz": 0.338, "highest_NQR_line_MHz": 0.169}, "Pb": {"Vzz_1e21_V_per_m2": 8.0, "asymmetry": 0.0}, "In": {"Vzz_1e21_V_per_m2": 0.119, "asymmetry": 0.0, "isotope": "115In", "quadrupole_coupling_size_MHz": 2.22, "highest_NQR_line_MHz": 0.37}, "Cl": {"Vzz_1e21_V_per_m2": 9.81, "asymmetry": 0.79, "Vzz_axis": "towards a neighbouring In", "isotope": "35Cl", "quadrupole_coupling_size_MHz": 19.4, "highest_NQR_line_MHz": 10.6}}}, "structure": {"cell": {"a": 7.13, "c": 12.487}, "sites": [["K", "2b", 0, 0, 0], ["Pb", "2c", "1/3", "2/3", 0.25], ["In", "2d", "2/3", "1/3", 0.25], ["Cl", "12i", 0.0383, 0.3844, 0.632]], "relaxed_in": "r²SCAN+rVV10", "starting_structure": "a calculated one from the Alexandria database"}, "ground_state": {"method": "r²SCAN+rVV10", "program": "dft", "energy_above_hull_meV_per_atom": 33, "magnetic_order": "none"}, "notes_on_the_results": {"notes": ["By Löwdin's projections, Cl's p orbital along the axis of Vzz holds 1.72 electrons, and the two across it 1.89 each on average. These counts move charge from anions to cations, so they compare only between sites with like neighbours, and to about 0.03 electron. In our tests an imbalance of under 0.2 electron followed the gradient poorly."]}, "run_times": {"this_property": ["r²SCAN+rVV10 single point with electric field gradients (18 atoms, 75 k-points): 18 s on 4 vCPUs (AMD EPYC).", "r²SCAN+rVV10 single point (18 atoms, 75 k-points): 24 s on 4 vCPUs (AMD EPYC).", "Together these used 2.8 vCPU-minutes."]}}